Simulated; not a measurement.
{"formula": "K3AuGe4", "space_group": "Pmmn", "property": "Bader charges", "method": {"name": "r²SCAN, with Bader's analysis of the density", "program": "our DFT code", "known_error": "In our tests on over 100 crystals, our DFT code's and VASP's mean charges of an element differed by 0.01 e in the median, and by about 0.3 e at most, in perchlorates, where our DFT code's match a calculation with all the electrons."}, "notes": ["A Bader charge is not an oxidation state: in a salt it's usually smaller, and in an alloy it also counts how the atoms share the space.", "Our own script averages the atoms' charges, and gives any maximum of the density on a bond between two like atoms of a non-metal or metalloid to those atoms.", "The values leave out spin–orbit coupling.", "The remaining notes are on the crystal's structure and ground state.", "In an intermetallic compound, boride, carbide or silicide of a transition metal, the gap in r²SCAN can be too wide as well as too narrow."], "values": {"mean_charges_e": {"K": 0.79, "Au": -0.78, "Ge": -0.39}, "mean_basin_volumes_Å3": {"K": 24.2, "Au": 31.5, "Ge": 34.8}}, "structure": {"origin_choice": 2, "cell": {"a": 6.688, "b": 11.918, "c": 6.104}, "sites": [["K", "2a", 0.25, 0.25, 0.0761], ["K", "4e", 0.25, 0.0139, 0.6678], ["Au", "2b", 0.25, 0.75, 0.812], ["Ge", "4e", 0.25, 0.6346, 0.1744], ["Ge", "4f", 0.5462, 0.25, 0.5557]], "relaxed_in": "r²SCAN", "starting_structure": "a measured one from the Crystallography Open Database"}, "ground_state": {"method": "r²SCAN", "program": "our DFT code", "energy_above_hull_meV_per_atom": 0, "magnetic_order": "none"}, "run_times": {"this_property": ["Our DFT code, r²SCAN single point with Bader charges (16 atoms, 72 k-points): 47 s on 4 vCPUs (AMD EPYC)."]}}